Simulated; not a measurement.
{"formula": "V6Mo3Cr", "space_group": "P2_1/m", "property": "magnetic ground state among collinear orders", "method": {"name": "r²SCAN", "program": "dft", "known_error": "On metals of V to Ni other than oxides and halides in our tests, it told rightly whether a magnet has a net moment or is an antiferromagnet in 82 of 96, made strong magnets' net moments 14% too large on average, and gave moments to 13 of 22 that have no magnetic order. Its competing phases and elements may have used any of our builds. Put on one zero, their energies agreed within 0.13 meV per atom in nine of ten, but about one magnetic run in fifty ended in another state."}, "notes": ["The moments are spins alone, and a site's is that within a sphere whose radius is about 0.4 of its atom's shortest bond.", "A label such as V1 counts that element's sites, in the structure's order.", "Moments that are too large can reverse the polarisation's sign, as they do in iron.", "r²SCAN puts the magnetic metals Cr, Fe and Co too low in energy beside many of their compounds, so one that has been made can seem unstable, most of all where that element is among its competing phases.", "In our tests r²SCAN made most magnetic metals' net moments too large, a few by over half. A weak moment can be several times too large, and even a large one may not be real."], "caution": "Some of these results are doubtful; see the notes after them.", "values": {"magnetic_order": "ferrimagnetic", "kind_of_order_is_decided_in_this_method": true, "net_moment_μB_per_formula_unit": 0.42, "magnetisation_T": 0.035, "site_moments_μB": {"V1": -0.1, "V2": 0.69, "V3": 0.71, "V5": 0.06, "V6": 0.7, "Mo1": -0.11, "Mo2": -0.14, "Cr": -1.62}, "spin_polarisation_at_fermi_level_percent": -1, "list_of_orders": [{"order": "the ground state's order (spins opposed in all of the Cr–V3 pairs at 2.58 Å and none of the V2–V2 pairs at 4.35 Å)", "energy_meV_per_magnetic_atom": 0}, {"order": "spins opposed in all of the Cr–V3 pairs at 2.58 Å and all of the V2–V2 pairs at 4.35 Å", "energy_meV_per_magnetic_atom": 5.6}, {"order": "spins opposed in 2/3 of the Cr–V3 pairs at 2.58 Å and all of the V2–V2 pairs at 4.35 Å (0.3 to 0.8 μB on V and 1.1 μB on Cr)", "energy_meV_per_magnetic_atom": 15.0}]}, "structure": {"cell": {"a": 7.418, "b": 4.225, "c": 9.188, "beta": 106.24}, "sites": [["V", "2e", 0.0497, 0.25, 0.3974], ["V", "2e", 0.1485, 0.25, 0.7059], ["V", "2e", 0.2442, 0.25, 1.0008], ["V", "2e", 0.4504, 0.25, 0.6008], ["V", "2e", 0.6514, 0.25, 0.1968], ["V", "2e", 0.8544, 0.25, 0.803], ["Mo", "2e", 0.3461, 0.25, 0.2999], ["Mo", "2e", 0.5492, 0.25, 0.8992], ["Mo", "2e", 0.757, 0.25, 0.4964], ["Cr", "2e", 0.9504, 0.25, 0.0975]], "relaxed_in": "r²SCAN", "starting_structure": "a calculated one from the Alexandria database"}, "ground_state": {"method": "r²SCAN", "program": "dft", "energy_above_hull_meV_per_atom": 31}, "notes_on_the_results": {"notes": ["By their coarse meshes of k-points, the list's energies can be several meV off.", "The polarisation is averaged over about 0.1 eV, and is negative since it favours the minority spin.", "Spins are opposed in all of the Cr–V3 pairs at 2.57 Å and in none of the V2–V6 pairs at 2.58 Å.", "This is the lowest state found from 26 collinear starts. The list's distances and energies, per magnetic atom, are from rougher runs with fewer k-points, on the structure relaxed from parallel spins. Some spins of a parallel start turned over by themselves, so there is no relaxed parallel state to compare with. The list leaves out the state without moments, which lies at +22. The atoms that count as magnetic here are half of the V and all of the Cr."]}}